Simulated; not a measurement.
{"formula": "Y2ScMg3", "space_group": "P4/mmm", "property": "Bader charges", "method": {"name": "r²SCAN, with Bader's analysis of the density", "program": "our DFT code", "known_error": "In our tests on over 100 crystals, our DFT code's and VASP's mean charges of an element differed by 0.01 e in the median, and by about 0.3 e at most, in perchlorates, where our DFT code's match a calculation with all the electrons."}, "notes": ["Sites are numbered by element in the order of the structure's list, and are given only where an element's atoms differ by 0.05 e or more.", "A Bader charge is not an oxidation state: in a salt it's usually smaller, and in an alloy it also counts how the atoms share the space.", "Our own script averages the atoms' charges, and gives any maximum of the density on a bond between two like atoms of a non-metal or metalloid to those atoms.", "Electrons between the atoms, as in an electride, count as an atom's unless the density has a maximum there."], "caution": "The crystal's structure or ground state is in some doubt; see the notes after the results.", "values": {"mean_charges_e": {"Y": 1.0, "Sc": 0.88, "Mg": -0.96}, "charges_of_unlike_sites_e": {"Mg1": -1.02, "Mg2": -0.94}, "mean_basin_volumes_Å3": {"Y": 23.5, "Sc": 19.3, "Mg": 30.4}}, "structure": {"cell": {"a": 3.739, "c": 11.271}, "sites": [["Y", "2g", 0, 0, 0.3266], ["Sc", "1a", 0, 0, 0], ["Mg", "1d", 0.5, 0.5, 0.5], ["Mg", "2h", 0.5, 0.5, 0.1511]], "relaxed_in": "r²SCAN", "starting_structure": "a calculated one from the Alexandria database"}, "ground_state": {"method": "r²SCAN", "program": "our DFT code", "energy_above_hull_meV_per_atom": 9, "magnetic_order": "ferromagnetic"}, "notes_on_the_results": {"notes": ["The remaining notes are on the crystal's structure and ground state.", "DFT often gives a metal weak moments that the real one lacks, so this one's may not be real."]}, "run_times": {"this_property": ["Our DFT code, r²SCAN single point with Bader charges (6 atoms, 800 k-points, spin-polarised): 92 s on 4 vCPUs (AMD EPYC)."]}}